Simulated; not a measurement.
{"film": "amorphous In–Ga oxide (In:Ga = 3:1)", "defect": "one F in place of an O", "series": "F atoms in place of O in amorphous In–Ga oxide (In:Ga = 3:1), from site to site", "method": "Plane-wave PAW DFT in our DFT code, at the one k-point (¼, ¼, ¼) and at the film's own fixed lattice. r²SCAN found the structures, with the middle of a smooth cutoff at 330 eV in the searches and then at 540 eV. HSE06, DD-PBE0 and HISS are single points at those structures, at 510 eV. DD-PBE0 has 1/ε∞ = 0.255 of exact exchange, by the film's calculated ε∞, and HISS is a double range-separated hybrid. An even number of electrons was relaxed without spin, and then tested for a lower magnetic state in r²SCAN, but not in the hybrids. \"HSE06, relaxed\" is no single point, but has each structure converged again in HSE06. At each charge DFT relaxed starting structures about the site. Where a first round of those gave a form of the wanted sort, with an even number of electrons, a learned potential proposed more. The lowest form of that sort was taken, which needn't be the lowest in the cell. Where hops were searched, it then settled, step by step, into any lower minimum that it reaches with its charge kept, either over less than 0.2 eV or, if that minimum is no hop away, by a way no higher than its lowest hop. The film wasn't annealed about it. At +1 it's the ion F⁻ at the chosen O's site, or within 2.5 Å of it. At −1, r²SCAN searched for a form that traps two further electrons on metals, of which one lies within 4.2 Å of that site or of the ion. Where there is none, or the level (+1/−1) lies over the conduction edge, it's a shallow donor as far as this search shows, and any such trap is at most metastable. Its starts had the ion at or beside its site, so that form and level are for an ion that has had no time to diffuse away. Parting into a neutral vacancy and a distant ion is often lower, and is estimated apart, where both were calculated. That adds the vacancy's formation energy to that of the added ion that is its cell's lowest in r²SCAN, with no interaction or barrier. Charge 0 wasn't searched, since all three traps of one electron that we tested gave it to the band in a larger cell. A formation energy has the Fermi level at the same method's conduction edge, counts F from ½F₂ and O from ½O₂ at rest, and has Kumagai and Oba's correction for a charge's images. A level (q/q′) is the Fermi level at which those charges' lowest forms tie. Unless they say otherwise, levels are counted from the same method's conduction edge in the perfect cell, with its atoms at rest, so a positive one is in the band. The valence edge is that cell's highest filled level, and a level under it means that the holes would rather be in the band. Two charges' forms may lie at different places, and what is calculated from both then includes the energy of that move. The edges are from a 2×2×2 mesh through Γ. Electrons that spread over more than a quarter of the atoms are the band's, and give no value. Atoms' charges and spins, lengths and harmonic wavenumbers are r²SCAN's, the last with all but the defect's own atoms held. A free energy adds the ideal gases, those atoms' modes and an O₂'s spin states, less the chosen O's three modes for each O of the film that those atoms include or replace, and no other change in the film's vibrations or edges. To see whether the glass itself had relaxed, each of r²SCAN's forms was undone and relaxed, which can miss a gain. A form one hop away wasn't, and may include one. It's the end of a hop that was recorded, and others may end lower. In, Ga and Zn count as bonded to O, F or N within 2.65, 2.35 and 2.5 Å, and to Cl within 0.35 more. Two anions are bonded within 2.1 Å, or 2.3 with Cl. A metal's count of O leaves out an added O₂. Its bond to O is broken or made if it passes that length by 0.15 Å on both sides. Coordinates are in Å from the middle of the defect's anions, or from the O that has most of a lone hole, as are a form's distances to the chosen site and to other forms. The film's change leaves out any atom that is added or taken out, with its bonds.", "film's_making": "The film is modelled by 8 cubic, periodic and stoichiometric cells of 180 atoms, with no surface and no hydrogen of their own. A learned potential cooled each from a melt, at 10 K/ps from 1,900 to 700 K, at no pressure. r²SCAN relaxed the cells to zero pressure, though a cube keeps a shear stress of about 1 GPa, and aged them: it put a vacancy (neutral, and +2) or a proton at each O, or a hydride beside each metal atom, relaxed, undid that and relaxed again, and kept any form that was over 0.04 eV lower with no O–O or metal–metal bond. A wider search can still find lower ones. A sputtered or ALD film isn't made so, and its structure may differ.", "known_errors": "At 30 sites of ten such defects in three compositions, r²SCAN's search was repeated with up to twice the starts and other random shakes. Of their 55 forms, 51 kept their energy within 0.05 eV. The other four differed by 0.3 to 0.5 eV (20 to 35% of r²SCAN's mean gap), two each way, so a search can miss a lower form. The two that fell were among the five traps beside F or Cl, so the level (+1/−1) may well be too high, there by 0.15 eV. In cells four times as large, relaxed again in r²SCAN at the lower cutoff and with no new search, 55 formation energies moved by 0.13 eV, and 39 levels by 0.12 (root mean squares; both about 9% of that gap). Those of charged added O, of two holes and of two trapped electrons moved by up to 0.5. At the same structures, 16 r²SCAN levels differed in VASP by 0.04 eV, and 47 formation energies by 0.08 (root mean squares; 3 and 6% of that gap). From each method's conduction edge, 27 two-electron levels of added O, and of N, F or Cl in an O's place, lay on average 0.60 eV higher in r²SCAN than in the RPA with G₀W₀'s edge, and 0.42 higher in HSE06 (20 and 14% of G₀W₀'s gap). DD-PBE0's and HISS's differed from the RPA's by 2 and 4% of it (root mean squares).", "lab_check": "No energy or level of this defect in an amorphous film was compared with a measurement, so those and their trends with composition are unchecked. In crystals, the enthalpies of making ZnF₂ and GaF₃ from their metals' oxides and F₂, with O₂ given off, were compared with measured ones, at 298 K and with r²SCAN's harmonic modes. HSE06's were 2.5% off (0.05 eV for each F; a root mean square), within our bar of 0.2 eV, r²SCAN's and DD-PBE0's 3%, and HISS's 6%. In crystalline In₂O₃ and ZnO, r²SCAN's search found no form that traps further electrons. That agrees with measured films of In₂O₃ and (Mg,Zn)O, in which F is a shallow donor, though most of their F gives no carrier. HSE06's gap of amorphous InGaZnO₄ is 21% under measured ones, and DD-PBE0's and HISS's are 8 to 9% over.", "cell": {"atoms": "In54 Ga18 O108", "side_Å": 13.35, "film's_density_g/cm³": 6.51}, "site": "cell 3, site 142 (InGa2), an O that was chosen at random, apart from its cell's others", "that_O_in_the_perfect_film": {"its_metals_(and_how_many_O_each_has)": "Ga at 1.84 Å (4 O), Ga at 1.88 Å (4 O), In at 2.18 Å (6 O)", "Bader_charge_e": -1.31, "electron's_potential_energy_over_the_mean_at_O_eV": -0.38, "atoms_within_3.5_Å_of_it_xyz": "O 0.00 0.00 0.00; Ga -0.38 0.97 1.52; Ga 1.72 0.69 -0.30; In -1.66 0.33 -1.38; O 1.35 1.29 2.02; O -0.15 1.56 -2.37; O -1.41 -0.05 2.62; O -0.79 -1.41 -2.51; O 1.65 2.49 -0.53; O -2.85 -1.04 -0.31; O 2.28 0.08 -2.10; In -2.15 -1.81 1.44; O 3.16 -0.31 0.35; Ga -0.12 -2.88 -1.51; O -0.93 2.71 1.60; O -2.83 1.80 -0.37; O -1.25 -3.23 -0.15; In 0.71 -0.21 -3.40; O 1.61 -2.92 -1.04"}, "cell's_gap_eV": {"r²SCAN": 1.28, "HSE06": 2.26, "DD-PBE0": 3.0, "HISS": 3.2, "HSE06, relaxed": 2.31}, "calculated_static_permittivity_in_the_correction": 15.0, "charges": [{"charge": "+1", "starting_structures": "24", "it_is": "a fluoride ion", "its_anions": [{"atom": "F", "its_metals_(and_how_many_O_each_has)": "Ga at 1.95 Å (3 O), Ga at 2.06 Å (4 O), In at 2.35 Å (5 O)", "Bader_charge_e": -0.8}], "from_the_chosen_site_Å": 0.01, "film's_change": {"furthest_move": "O by 0.26 Å"}, "atoms_within_3.5_Å_xyz": "F 0.00 0.00 0.00; Ga -0.38 1.02 1.61; Ga 1.90 0.78 -0.14; In -1.79 0.33 -1.48; O 1.41 1.11 1.86; O -0.22 1.55 -2.31; O -1.40 -0.07 2.58; O -0.79 -1.38 -2.48; O 2.25 0.11 -1.98; O -2.81 -1.04 -0.31; O 1.62 2.52 -0.51; In -2.18 -1.85 1.45; Ga -0.13 -2.89 -1.52; O -0.85 2.75 1.55; O 3.27 -0.31 0.38; O -2.83 1.79 -0.37; In 0.72 -0.17 -3.35; O -1.24 -3.23 -0.14; O 1.60 -2.91 -1.03", "its_own_atoms'_wavenumbers_cm⁻¹": [408, 281, 219], "formation_energy_eV": {"r²SCAN": -0.66, "HSE06": -0.48, "DD-PBE0": -0.16, "HISS": -0.08, "HSE06, relaxed": -0.43}, "of_which_the_images'_correction_in_r²SCAN_eV": 0.11, "to_add_for_a_free_energy_eV": {"against": "1 bar of F₂ and 0.2 bar of O₂", "100 °C": -0.07, "250 °C": -0.1, "400 °C": -0.13}}, {"charge": "−1", "starting_structures": "40, of which 34 shared their charge with a band, or had no bond to hold it", "it_is": "a fluoride ion, with two electrons trapped near it", "its_anions": [{"atom": "F", "its_metals_(and_how_many_O_each_has)": "Ga at 1.86 Å (4 O)", "Bader_charge_e": -0.81}], "trapped_electrons": {"of_the_highest_filled_level": "Ga with 3 O has 22% (and gains 0.64 e), In with 5 O has 9% (and gains 0.25 e)", "closest_of_those_metals": "Ga–In at 2.75 Å, against 3.24 in the perfect film"}, "from_the_chosen_site_Å": 1.01, "film's_change": {"furthest_move": "Ga by 0.33 Å"}, "atoms_within_3.5_Å_xyz": "F 0.00 0.00 0.00; Ga 1.17 1.45 0.08; Ga -1.29 1.72 1.45; Ga -0.78 -2.10 -1.30; O 0.96 -2.27 -0.91; O 1.67 0.84 -1.93; O 0.54 1.86 1.98; In -2.32 1.16 -1.04; O -1.49 -0.65 -2.29; O 2.72 0.53 0.51; In 2.56 -0.96 -1.15; O -1.94 -2.47 0.05; In 0.03 0.51 -3.15; O -0.82 2.29 -2.13; O 0.97 3.20 -0.35; In -2.86 -1.03 1.66", "its_own_atoms'_wavenumbers_cm⁻¹": [430, 212, 166], "trapped_electrons'_Kohn–Sham_level_from_the_conduction_edge_eV": {"r²SCAN": 0.29, "HSE06": -0.01, "DD-PBE0": -0.63, "HISS": -0.28, "HSE06, relaxed": -0.36}, "formation_energy_eV": {"r²SCAN": 1.21, "HSE06": 1.24, "DD-PBE0": 0.96, "HISS": 1.27, "HSE06, relaxed": 1.16}, "of_which_the_images'_correction_in_r²SCAN_eV": 0.07, "to_add_for_a_free_energy_eV": {"against": "1 bar of F₂ and 0.2 bar of O₂", "100 °C": -0.09}}], "between_the_charges'_forms_in_r²SCAN_Å": {"+1 and −1": 1.0}, "levels_from_the_conduction_edge_eV": {"(+1/−1)": {"r²SCAN": 0.94, "HSE06": 0.86, "DD-PBE0": 0.56, "HISS": 0.68, "HSE06, relaxed": 0.8}}, "stablest_of_these_charges_at_the_conduction_edge,_before_any_hop": {"r²SCAN": "+1", "HSE06": "+1", "DD-PBE0": "+1", "HISS": "+1", "HSE06, relaxed": "+1"}, "those_methods_agree_on_it": true, "formation_energy_of_this_site's_bare_vacancy,_before_any_settling_elsewhere,_by_charge_eV": {"+2": {"r²SCAN": 3.66, "HSE06": 3.76, "DD-PBE0": 4.42, "HISS": 4.85, "HSE06, relaxed": 3.8}, "0": {"r²SCAN": 4.08, "HSE06": 3.99, "DD-PBE0": 4.02, "HISS": 4.51, "HSE06, relaxed": 3.99}}, "energy_of_filling_it_from_½F₂,_with_electrons_at_the_conduction_edge_eV": {"from charge 0 to +1": {"r²SCAN": -4.74, "HSE06": -4.47, "DD-PBE0": -4.17, "HISS": -4.59, "HSE06, relaxed": -4.42}, "from charge +2 to +1": {"r²SCAN": -4.32, "HSE06": -4.24, "DD-PBE0": -4.58, "HISS": -4.94, "HSE06, relaxed": -4.23}}, "if_it_parts_into_that_vacancy_and_a_distant_ion": {"added_ions_compared_in_this_cell": 2, "formation_energy_of_the_lowest_at_−1_eV": {"r²SCAN": -2.83, "HSE06": -2.74, "DD-PBE0": -3.09, "HISS": -3.45, "HSE06, relaxed": -2.77}, "its_sum_with_the_neutral_vacancy's_eV": {"r²SCAN": 1.25, "HSE06": 1.24, "DD-PBE0": 0.93, "HISS": 1.06, "HSE06, relaxed": 1.22}, "that_sum_over_the_searched_form_at_−1_eV": {"r²SCAN": 0.04, "HSE06": 0.01, "DD-PBE0": -0.03, "HISS": -0.22, "HSE06, relaxed": 0.06}, "level_(+1/−1)_with_that_sum,_from_the_conduction_edge_eV": {"r²SCAN": 0.95, "HSE06": 0.86, "DD-PBE0": 0.54, "HISS": 0.57, "HSE06, relaxed": 0.82}}, "notes": ["At charge −1, in r²SCAN, HSE06 and HISS, the highest filled level lies over the conduction edge or within 0.3 eV of it, so in a larger cell the band may take its electrons.", "In r²SCAN, HSE06, DD-PBE0, HISS and relaxed HSE06 it's a shallow donor here, unless the ion can leave its site behind, and this form at −1 is at most metastable."], "note_on_the_runs": "A run of rough relaxations has up to four, with the time of all and the steps of the longest.", "run_times": ["rough r²SCAN relaxations of a search, in our DFT code, 22 runs (180 atoms): 82 to 1,978 s each on 4 vCPUs (AMD EPYC, Intel Xeon).", "relaxations with a learned potential, and not DFT (180 atoms): 7 s on one shared H100.", "r²SCAN relaxation and single point, in our DFT code, 3 runs (180 atoms): 302 to 479 s each on 8 vCPUs (AMD EPYC).", "single points in HSE06, DD-PBE0, HISS, with the search for lower states, in our DFT code, 2 runs (180 atoms): 43 to 44 s each on one H100.", "HSE06 relaxation and single point, in our DFT code, 2 runs (180 atoms): 23 to 31 s each on one H100.", "r²SCAN force constants by finite differences, in our DFT code, 3 runs (180 atoms): 200 to 225 s each on 8 vCPUs (AMD EPYC).", "the molecule F₂ in each method, with its modes, in our DFT code (2 atoms): 210 s on 8 vCPUs (AMD EPYC 9755).", "the molecule O₂ in each method, in our DFT code (2 atoms): 43 s on one H200.", "rough r²SCAN relaxations of a search, in our DFT code (180 atoms): 38 s on 8 vCPUs (AMD EPYC).", "single points in HSE06, DD-PBE0, HISS, with the search for lower states, in our DFT code (180 atoms): 824 s on 16 vCPUs (AMD EPYC).", "HSE06 relaxation and single point, in our DFT code (180 atoms): 433 s on 16 vCPUs (AMD EPYC).", "single points in r²SCAN, HSE06, DD-PBE0, HISS, with the search for lower states, in our DFT code (180 atoms): 4,662 s on 32 vCPUs (Intel Xeon).", "single points in HSE06, with the search for lower states, in our DFT code (180 atoms): 46 s on one H100."]}